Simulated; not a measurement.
{"formula": "La2O2S", "space_group": "P6_3/mmc", "property": "elastic stiffness", "method": {"name": "r²SCAN, from the stresses under strains of about 1% with the atoms relaxed, at 0 K", "program": "dft", "known_error": "In our tests of r²SCAN on semiconductors and insulators without moments, the bulk modulus was typically 6% from the measured one (167 crystals), and the shear modulus 4%, mostly too high (57)."}, "notes": ["The constants are the independent ones, in Voigt's notation, with x along a and y in the plane of a and b.", "The first three moduli are a polycrystal's, as Hill's means of Reuss's and Voigt's bounds, and they give the sound speeds and the Debye temperature. The hydrostatic bulk modulus is a single crystal's, in the limit of zero pressure. The minimum conductivity is Cahill's estimate of what vibrations alone would carry in the same solid fully disordered, at high temperature, and isn't the crystal's.", "An elastically stable crystal can still have unstable vibrations.", "The remaining notes are on the crystal's structure and ground state.", "The gap in r²SCAN is typically 20 to 30% too narrow, by our tests."], "structure": {"cell": {"a": 4.04, "c": 14.154}, "sites": [["La", "4f", "1/3", "2/3", 0.1084], ["O", "4f", "1/3", "2/3", 0.5632], ["S", "2b", 0, 0, 0.25]], "relaxed_in": "r²SCAN", "starting_structure": "a calculated one from the Alexandria database"}, "values": {"bulk_modulus_GPa": 104, "shear_modulus_GPa": 48.6, "young_modulus_GPa": 126, "poisson_ratio": 0.3, "elastically_stable": true, "elastic_constants_GPa": {"C11": 166, "C12": 80.7, "C13": 65.8, "C33": 178, "C44": 50.9}, "density_g_per_cm3": 5.68, "hydrostatic_bulk_modulus_GPa": 104, "bulk_modulus_bounds_GPa": [104, 104], "shear_modulus_bounds_GPa": [48.3, 48.9], "universal_anisotropy_index": 0.06, "bulk_over_shear_modulus": 2.14, "young_moduli_along_x_y_z_GPa": [120, 120, 143], "linear_compressibilities_along_x_y_z_per_TPa": [3.18, 3.18, 3.27], "longitudinal_sound_speed_km_per_s": 5.45, "transverse_sound_speed_km_per_s": 2.92, "mean_sound_speed_km_per_s": 3.27, "debye_temperature_K": 358, "minimum_lattice_thermal_conductivity_W_per_m_K": 0.85}, "measured": ["Measured on La2O2S (hexagonal, P-3m1): density 5.81 g/cm³.", "Measured on La2O2S (P-3m1): density 5.87 g/cm³ (293 K).", "Measured on La2O2S (P-3m1): density 5730 kg/m³."], "ground_state": {"method": "r²SCAN", "program": "dft", "energy_above_hull_meV_per_atom": 29, "magnetic_order": "none"}, "notes_on_the_results": {"notes": ["The remaining notes are on the crystal's structure and ground state.", "The crystal lies 29 meV per atom above another structure of this formula, a measured one (COD 2106402) in space group P-3m1."]}, "run_times": {"this_property": ["r²SCAN relaxation in a fixed cell for the elastic constants, 2 runs (10 atoms, 98 k-points, 4 steps): 14 to 15 s each on 4 vCPUs (AMD EPYC).", "r²SCAN relaxation in a fixed cell for the elastic constants, 2 runs (10 atoms, 98 k-points, 4 steps): 9 to 11 s each on 16 vCPUs (AMD EPYC).", "Together these used 7.3 vCPU-minutes."]}}